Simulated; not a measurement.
{"formula": "Rb3BiSc2Se6", "space_group": "C2/m", "property": "refractive index and optical absorption", "method": {"name": "r²SCAN+rVV10 by independent particles, moved to HSE06's gap, without excitons, local fields, phonons or spin–orbit coupling", "program": "dft", "known_error": "In our tests on 54 crystals with direct gaps over 1.2 eV, it missed the refractive index measured below the gap by 3% on average, while Abbe numbers were about a quarter too high, and absorption near the edge was often only half the measured."}, "notes": ["If p, d or f levels of Bi form a band edge, spin–orbit coupling mixes them, which can brighten a weak or forbidden transition, though not one that parity forbids, and can shrink the spread between polarisations.", "The onsets share the error of HSE06's gap. In our tests on 56 compounds of Tl, Pb or Bi, HSE06 without spin–orbit coupling missed the measured gap by 0.5 eV on average, and was usually too wide.", "Coordinates of k are in the reciprocal axes of the conventional cell.", "The remaining notes are on the crystal's structure and ground state.", "Without spin–orbit coupling, the gap in r²SCAN+rVV10 of a compound of Pb, Bi or Po can be far wider than the real one, as it is in PbTe and Bi₂Te₃.", "With spin–orbit coupling a gap in r²SCAN+rVV10 is usually too narrow, so it needn't be nearer the real one than the gap without."], "caution": "Some of these results are doubtful; see the notes after them.", "values": {"refractive_index_at_long_wavelengths": 2.52, "electronic_permittivity": 6.33, "refractive_index_at_589_nm": 2.74, "refractive_index_at_589_nm_by_polarisation": {"perpendicular to the ab plane": 2.52, "along b": 2.83, "along a": 2.84}, "birefringence_at_long_wavelengths": 0.218, "birefringence_at_589_nm": 0.32, "abbe_number": 8.3, "onset_of_direct_absorption_at_1_per_μm_eV": 3.2, "onset_above_band_gap_eV": 0.34, "onset_of_direct_absorption_at_10_per_μm_eV": 3.24, "direct_absorption_at_589_nm_per_μm": 0, "efficiency_of_an_ideal_solar_cell_0.5_μm_thick_by_direct_absorption_percent": 2.5}, "structure": {"cell": {"a": 7.117, "b": 12.319, "c": 8.191, "beta": 106.84}, "sites": [["Rb", "2a", 0, 0, 0], ["Rb", "4g", 0, 0.3394, 0], ["Bi", "2d", 0, 0.5, 0.5], ["Sc", "4h", 0, 0.1673, 0.5], ["Se", "4i", 0.211, 0, 0.6906], ["Se", "8j", 0.2407, 0.3238, 0.6931]], "relaxed_in": "r²SCAN+rVV10", "starting_structure": "a calculated one from the Alexandria database"}, "ground_state": {"method": "r²SCAN+rVV10", "program": "dft", "energy_above_hull_meV_per_atom": 5, "magnetic_order": "none"}, "notes_on_the_results": {"notes": ["Every transition is moved up by 0.63 eV, which makes the least direct gap 3.20 eV, as in HSE06. The band gap in HSE06 is 2.86 eV, and without phonons nothing is absorbed between the two.", "The transition across r²SCAN+rVV10's least direct gap, at a point near k = (0.27, 0.12, −0.27), is weak: its Kane energy 2|p|²/m is 0.92 eV, as a mean over polarisations. The first transition at that point whose mean Kane energy is 1 eV or more lies 0.40 eV higher. But absorption is strong just above that gap, so the transition across the least direct gap doesn't describe the edge.", "Some polarisation reaches 1 per μm at 3.20 eV, and at 3.41 eV all of them do, a spread of 0.21 eV. The first polarisation lies along a and the last perpendicular to the ab plane, 88° apart.", "Up to 10 eV, the mean ε₂, smoothed by 0.1 eV, has peaks of 8.8 at 3.7 eV, 12 at 4.6 eV and 12 at 5.3 eV.", "Sunlight (AM1.5G) offers 2.7 mA/cm² above the band gap of 2.86 eV, of which a film 500 nm thick on a mirror, with no reflection at its front, absorbs 1.1 by direct transitions. With only the radiative loss of a perfect absorber with that gap, a film's efficiency would be 2.5%. With so indirect a gap a real film also absorbs with a phonon's help, as silicon does, and could be far more efficient.", "Spin–orbit coupling, which is left out, narrows the least direct gap by 0.66 eV, and may move the onsets by as much. The Abbe number would be lower, with the edge so near to blue light. A solar cell's efficiency could be far from this one."]}, "run_times": {"this_property": ["HSE06 single point with band energies (12 atoms, 30 k-points, bands at 8 k-points): 32 s on 16 vCPUs (AMD EPYC).", "r²SCAN+rVV10 single point with independent-particle optics (12 atoms, 48 k-points, 151 bands, k·p interpolation between the k-points): 2.3 min on 4 vCPUs (Intel Xeon).", "r²SCAN+rVV10 single point with independent-particle optics (12 atoms, 48 k-points, 1 k-point for the optics, 37 empty bands): 60 s on 4 vCPUs (Intel Xeon).", "Together these used 22 vCPU-minutes."]}}